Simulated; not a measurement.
{"formula": "CaBeSbH", "space_group": "P3m1", "property": "spin–orbit splittings at the band edges", "method": {"name": "r²SCAN with spin–orbit coupling", "program": "our DFT code", "known_error": "In our tests on 11 semiconductors with no atom heavier than tellurium, r²SCAN's split-off energies were typically 5% under the measured ones (in Carrier and Wei, arXiv:cond-mat/0403409), while its gaps are usually too narrow, and its spin splittings have had only one test against measurement (Sakano et al., arXiv:1205.3005)."}, "notes": ["The bands, and so the gap, were made self-consistent with spin–orbit coupling, with no atom moved.", "The remaining notes are on the crystal's structure and ground state.", "The gap in r²SCAN is typically 20 to 30% too narrow, by our tests.", "With spin–orbit coupling a gap in r²SCAN is usually too narrow, so it needn't be nearer the real one than the gap without."], "structure": {"cell": {"a": 4.119, "c": 4.714}, "sites": [["Ca", "1a", 0, 0, 0], ["Be", "1b", "1/3", "2/3", 0.382], ["Sb", "1c", "2/3", "1/3", 0.5245], ["H", "1b", "1/3", "2/3", 0.0745]], "relaxed_in": "r²SCAN", "starting_structure": "a calculated one, made by putting other elements into a structure from the Materials Project or the Crystallography Open Database and relaxing it with the learned potential PET-OMat"}, "values": {"r²SCAN_gap_without_the_coupling_eV": 1.61, "r²SCAN_gap_with_the_coupling_eV": 1.42, "valence_top_at": "A", "conduction_bottom_at": "M", "valence_split_off_energy_eV": 0.52, "valence_spin_splitting_meV": 0, "valence_spin_splitting_coefficient_α_eV_Å": "under 0.05", "conduction_spin_splitting_meV": 0, "conduction_spin_splitting_coefficient_α_eV_Å": "under 0.05"}, "ground_state": {"method": "r²SCAN", "program": "our DFT code", "energy_above_hull_meV_per_atom": 0, "magnetic_order": "none"}, "repeats": [{"of": "a study of the band edges with spin–orbit coupling", "report": ["VASP calculated the crystal again in r²SCAN with spin–orbit coupling, self-consistently and with no atom moved. VASP's levels were taken at the k-points of our DFT code's edges. The bands without the coupling are our DFT code's, and so is the finding of which levels have opposed spins.", "Band gap with the coupling: 1.43 eV, indirect, from A to M.", "Without the coupling, the valence edge at A has three levels within 212 meV. With it, the second pair of levels there lies 178 meV lower than the first, and the third 627 meV lower. That fits one threefold level which the crystal field has split, with a split-off energy of 508 meV, though the levels' orbitals weren't examined.", "Without the coupling, the conduction edge isn't a threefold level that lies clear of the other bands, so it gets no split-off energy.", "Spins at the valence edge: the band's two branches lie within 1 meV of each other. Near A they have no splitting that is linear in k, or one with a coefficient under 0.05 eV Å. The fit gives about 0.015, which is too small for this tool to resolve.", "Spins at the conduction edge: the band's two branches lie within 1 meV of each other. Near M they have no splitting that is linear in k, or one with a coefficient under 0.05 eV Å. The fit gives about 0.035, which is too small for this tool to resolve."]}], "notes_on_the_results": {"notes": ["Without the coupling, the valence edge at A has three levels within 212 meV. With it, the second pair of levels there lies 180 meV lower than the first, and the third 642 meV lower. That fits one threefold level which the crystal field has split, with a split-off energy of 522 meV, though the levels' orbitals weren't examined.", "Without the coupling, the conduction edge isn't a threefold level that lies clear of the other bands, so it gets no split-off energy.", "Spins at the valence edge: the band's two branches lie within 1 meV of each other. Near A they have no splitting that is linear in k, or one with a coefficient under 0.05 eV Å. The fit gives about 0.005, which is too small to be resolved here.", "Spins at the conduction edge: the band's two branches lie within 1 meV of each other. Near M they have no splitting that is linear in k, or one with a coefficient under 0.05 eV Å. The fit gives about 0.037, which is too small to be resolved here."]}, "run_times": {"this_property": ["Our DFT code, r²SCAN+SOC single point with band energies (4 atoms, 144 k-points, with a search for the band edges over many further k-points): 13 s on 4 vCPUs (Intel Xeon)."]}}